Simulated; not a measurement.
{"formula": "MgTiCu4Al2", "space_group": "P4/mmm", "property": "electric field gradients and quadrupole couplings", "method": {"name": "r²SCAN", "program": "dft", "known_error": "In our tests on 74 crystals, 83 quadrupole couplings of various elements lay typically 10% from the measured ones, and within 25% four times in five, though small ones can be far off."}, "notes": ["The gradients are for atoms at rest. Vzz is the tensor's principal value of largest size. A coupling is the size of eQVzz/h, for the isotope's tabulated quadrupole moment Q (Stone, IAEA, INDC(NDS)-0833, 2021). A site's number counts its element's sites in the structure's order.", "At Mg, Ti, Al1 and Al2, a coarser mesh of k-points may change the gradient by up to a quarter, or by 0.04 × 10²¹ V/m² where it is small."], "caution": "Some of these results are doubtful; see the notes after them.", "values": {"sites": {"Mg": {"Vzz_1e21_V_per_m2": 0.03}, "Ti": {"Vzz_1e21_V_per_m2": -0.96, "asymmetry": 0.0, "isotope": "49Ti", "quadrupole_coupling_size_MHz": 5.75, "highest_NQR_line_MHz": 1.23}, "Cu": {"Vzz_1e21_V_per_m2": -1.34, "asymmetry": 0.51, "Vzz_axis": "at right angles to c", "isotope": "63Cu", "quadrupole_coupling_size_MHz": 7.14, "highest_NQR_line_MHz": 3.72}, "Al1": {"Vzz_1e21_V_per_m2": 1.61, "asymmetry": 0.0, "isotope": "27Al", "quadrupole_coupling_size_MHz": 5.72, "highest_NQR_line_MHz": 1.72}, "Al2": {"Vzz_1e21_V_per_m2": -1.75, "asymmetry": 0.0, "isotope": "27Al", "quadrupole_coupling_size_MHz": 6.21, "highest_NQR_line_MHz": 1.86}}}, "structure": {"cell": {"a": 4.269, "c": 5.977}, "sites": [["Mg", "1a", 0, 0, 0], ["Ti", "1d", 0.5, 0.5, 0.5], ["Cu", "4i", 0, 0.5, 0.2607], ["Al", "1b", 0, 0, 0.5], ["Al", "1c", 0.5, 0.5, 0]], "relaxed_in": "r²SCAN", "starting_structure": "a calculated one from the Open Quantum Materials Database"}, "ground_state": {"method": "r²SCAN", "program": "dft", "energy_above_hull_meV_per_atom": 28, "magnetic_order": "none"}, "notes_on_the_results": {"notes": ["At Cu, a coarser mesh of k-points changes the gradient by 6%.", "By Löwdin's projections, Cu's d orbitals hold 9.73 electrons, and dxy + dx²−y² − (dxz + dyz)/2 − dz² is +0.02, with z along the axis of Vzz. These counts move charge from anions to cations, so they compare only between sites with like neighbours, and to about 0.03 electron. A positive imbalance makes Vzz more positive, but uneven p orbitals, which aren't counted, often outweigh it.", "At Mg the asymmetry comes out as 0.00, and 25Mg's coupling and highest NQR line as 0.146 and 0.044 MHz. Only Vzz is given as a value, and it shows only that the gradient is near zero, since in a metal so small a one may be mostly the k-mesh's noise."]}, "run_times": {"this_property": ["r²SCAN single point with electric field gradients (8 atoms, 3,528 k-points): 19 s on 16 vCPUs (Intel Xeon).", "r²SCAN single point with electric field gradients (8 atoms, 1,694 k-points): 48 s on 4 vCPUs (Intel Xeon).", "r²SCAN single point (8 atoms, 768 k-points): 26 s on 4 vCPUs (Intel Xeon).", "Together these used 10 vCPU-minutes."]}}